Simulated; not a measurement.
{"formula": "USn2S4", "space_group": "Pbam", "property": "effective masses", "method": {"name": "r²SCAN+rVV10 without spin–orbit coupling or phonons, as the bare bands' conductivity masses, averaged over each edge's carriers at 300 K", "program": "The DFT code and BoltzTraP2 26.3.1"}, "notes": ["A carrier's mass is the harmonic mean over directions.", "The distance to the next band is the least at one k-point, among the states within 0.1 eV of the edge.", "A density-of-states mass is that of one band with both spins which would hold as many carriers.", "The moments are held in their order, which a real crystal may have lost at 300 K. Another order, even of nearly the same energy, can halve or double a heavy mass.", "Values are capped at 50 mₑ. A heavier mass is only rough, and the interpolation's noise can make it far too light.", "In reality an actinide's 5f bands are much changed by spin–orbit coupling and by correlation, which are left out, so the figures for any edge that is made of them are only a rough guide.", "Coordinates of k are in the reciprocal axes of the conventional cell.", "The remaining notes are on the crystal's structure and ground state.", "A partly filled 5f shell has several states in r²SCAN, and a calculation can end in one that is up to 0.1 eV per atom above the lowest, with another gap and another ranking of the magnetic orders.", "The ground state's moments on uranium are the spins alone, without the orbital moments that spin–orbit coupling brings. The real moments on uranium, and their order, may be quite different, or they may vanish.", "r²SCAN puts the filled 5f levels of uranium too high and the empty ones too low, so the real gap may be much wider than r²SCAN's.", "r²SCAN+rVV10 can choose the wrong magnetic order, or give one to a crystal that really has none."], "caution": "Some of these results are doubtful; see the notes after them.", "values": {"electron_mass_mₑ": 4.3, "electron_masses_by_direction_mₑ": {"along c": 2.9, "along b": 5.7, "along a": 5.9}, "electron_density_of_states_mass_mₑ": 3.8, "effective_density_of_conduction_states_at_300_K_per_cm3": 1.8e+20, "conduction_bottom_at": "zone-boundary point k = (0.5, 0.5, 0.5)", "distance_to_the_next_conduction_band_of_its_spin_eV": 0.0, "distance_to_the_conduction_bottom_of_the_other_spin_eV": 0.27, "hole_mass_mₑ": 2.8, "hole_masses_by_direction_mₑ": {"along c": 0.97, "along b": "over 50", "along a": "over 50"}, "hole_density_of_states_mass_mₑ": 4.6, "effective_density_of_valence_states_at_300_K_per_cm3": 2.5e+20, "valence_top_at": "Γ", "distance_to_the_next_valence_band_of_its_spin_eV": 0.0, "distance_to_the_valence_top_of_the_other_spin_eV": 0.52}, "structure": {"cell": {"a": 8.064, "b": 12.213, "c": 4.078}, "sites": [["U", "2a", 0, 0, 0], ["Sn", "4h", 0.0669, 0.2686, 0.5], ["S", "4g", 0.1302, 0.7978, 0], ["S", "4h", 0.1958, 0.072, 0.5]], "relaxed_in": "r²SCAN+rVV10", "starting_structure": "a calculated one from the Alexandria database"}, "ground_state": {"method": "r²SCAN+rVV10", "program": "dft", "energy_above_hull_meV_per_atom": 60, "magnetic_order": "ferromagnetic", "kind_of_order_is_decided_in_this_method": false}, "notes_on_the_results": {"notes": ["Two bands of one spin meet at the conduction bottom, to within 5 meV.", "Holes, whose edge lies at Γ: 0.97 mₑ along c, 64 along b and 130 along a, with a harmonic mean of 2.85. Their density-of-states mass, that of one band with both spins which would hold as many carriers as all their valleys do, is 4.64 mₑ. At the edge's own wavevector, the next band of its spin lies 0.04 eV lower. Among the states within 0.1 eV of the edge, that vertical distance falls to zero. The other spin's edge lies about 0.52 eV lower.", "HSE06 puts the conduction bottom at Γ, so the electrons' masses may differ from these.", "The gap of these bands, 0.67 eV, is well under HSE06's, 1.66, so their edges may be other states than the real ones, or have other shapes.", "The remaining notes are on the crystal's structure and ground state.", "The crystal's relaxation moved far from the starting structure.", "The magnetic order is undecided, since the lowest states are too close to rank with confidence."], "on_the_method": {"known_error": "We have no test on magnets or on bands as narrow as its electrons', whose masses depend strongly on the functional, and whose real carriers often hop as small polarons."}}, "run_times": {"this_property": ["r²SCAN+rVV10 single point with band energies, 5 runs (14 atoms, 120 k-points, spin-polarised): from 18 s (bands at 190 k-points) to 54 s (bands at 320 k-points) on 16 vCPUs, summing to 3.1 min.", "BoltzTraP2, band interpolation and Boltzmann transport (14 atoms, 13 bands, 436 irreducible k-points): 4 s on 4 vCPUs (AMD EPYC).", "Together these used 50 vCPU-minutes."]}}